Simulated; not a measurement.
{"material": "amorphous Zr₀.₈La₀.₂O₁.₆₃N₀.₁₈ on GaN", "family": "amorphous insulators on GaN and silicon carbide", "design": {"channel": "GaN", "host": "Zr", "guest": "La", "share": 0.2, "nitrogen": 0.1}, "what": "one cell of amorphous Zr₀.₈La₀.₂O₁.₆₃N₀.₁₈", "formula": "La7Zr28N7O56", "method": "Quenched from the melt with the learned potential PET-MAD, which also gave the vibrations, and relaxed with its cell in r²SCAN (our DFT code). The gap with vibrations is from one snapshot, so its difference from the gap at rest is noisy. A gap is at Γ. It passes over one filled level for every 20 anions, and up to as many empty ones that are spread over fewer than ten atoms. The optical permittivity is from r²SCAN in VASP.", "check_against_measurements": {"summary": "Barriers for holes were compared with 18 photoemission values from three groups, mostly of simple oxides on GaN. A change of insulator within one group's values was 0.63 eV off, against 1.03 eV for predicting no change, but among the metal oxides alone it was hardly better than predicting no change. Barriers for electrons failed the same check (1.6 eV off, no better than no change), and oxynitrides, the interface's own dipole and the other properties are unchecked.", "properties": {"barrier for holes": {"bar": "missed, with an error in a change of 0.63 eV, where 0.5 was allowed and predicting no change gives 1.03", "least_change_taken_as_resolved": "0.65 eV"}}, "failed": {"barrier for electrons": "an error in a change of 1.63 eV, against a bar of 0.50 and 1.60 for predicting no change"}}, "known_limit": "Against 12 measured cases on GaN and SiC, ten of this method's conduction edges were within about 0.8 eV, as often high as low. MgO's was about 3 eV too low, and that of an oxide of Al and Ti 1.5 eV too high. So a change in the barrier for electrons between insulators was no better than predicting none.", "caveats": ["By our own rule, a cell is partly crystallised if its cations' strongest Bragg peak is over half a perfect crystal's. Glassy ones have 0.15 to 0.4 of it, and some lie between.", "The hybrid's gaps of these glasses can miss those of real films by about 2 eV either way. Silica's is 9.9 eV against a measured 8.9 (Afanas'ev and Stesmans, 2000), and MgO's barriers on GaN are 2.3 eV for holes and 0.1 for electrons, against a measured 1.2 and 2.8 (Supardan and colleagues, 2019)."], "quench_ps": 14.1, "partly_crystallised": false, "density_g_cm3": 5.412, "optical_permittivity_zz": 4.724, "gap_ev": {"r2scan": 3.394, "hse06": 4.258, "dielectric_dependent_pbe0": 4.699, "dielectric_dependent_pbe0_with_vibrations": 4.695}, "cations": {"La": {"anions_around": 7.0, "median_bond_angstrom": 2.491}, "Zr": {"anions_around": 6.357, "median_bond_angstrom": 2.141}}, "largest_force_left_ev_angstrom": 0.028, "structure_from_learned_potential": {"lattice_angstrom": [[11.183, 0.0, 0.0], [0.0, 11.183, 0.0], [0.0, 0.0, 11.183]], "sites_fractional": [["O", 0.972, 0.5511, 0.8509], ["Zr", 0.2945, 0.3889, 0.3774], ["La", 0.2198, 0.0975, 0.3096], ["N", 0.0978, 0.0869, 0.1453], ["Zr", 0.6235, 0.9276, 0.428], ["Zr", 0.1385, 0.119, 0.9745], ["O", 0.0514, 0.6714, 0.3741], ["O", 0.862, 0.5038, 0.4018], ["Zr", 0.3659, 0.4428, 0.7279], ["O", 0.154, 0.6817, 0.0905], ["O", 0.3764, 0.2387, 0.3074], ["O", 0.4608, 0.5446, 0.0498], ["O", 0.2259, 0.3181, 0.726], ["N", 0.8682, 0.0482, 0.6432], ["Zr", 0.8402, 0.1486, 0.4924], ["Zr", 0.179, 0.6147, 0.5025], ["O", 0.3678, 0.0037, 0.2026], ["O", 0.3213, 0.4795, 0.5449], ["O", 0.8605, 0.7731, 0.5934], ["La", 0.4717, 0.1795, 0.5702], ["O", 0.499, 0.3174, 0.0993], ["Zr", 0.8403, 0.4343, 0.2395], ["O", 0.11, 0.4436, 0.4142], ["O", 0.8187, 0.8283, 0.1223], ["O", 0.4919, 0.8037, 0.4604], ["O", 0.1921, 0.8923, 0.3739], ["O", 0.3796, 0.782, 0.9761], ["O", 0.4544, 0.3703, 0.8696], ["O", 0.1, 0.7771, 0.6004], ["Zr", 0.1288, 0.5717, 0.2307], ["N", 0.2396, 0.4964, 0.8943], ["Zr", 0.9213, 0.1157, 0.1701], ["O", 0.186, 0.0182, 0.5763], ["Zr", 0.1347, 0.193, 0.6209], ["N", 0.7565, 0.8019, 0.3861], ["O", 0.4779, 0.1045, 0.769], ["O", 0.2682, 0.2389, 0.5047], ["Zr", 0.172, 0.9169, 0.7377], ["La", 0.697, 0.4373, 0.7154], ["O", 0.8688, 0.7848, 0.8237], ["O", 0.7595, 0.271, 0.8324], ["Zr", 0.6802, 0.7398, 0.2265], ["Zr", 0.0845, 0.41, 0.8223], ["O", 0.9895, 0.3045, 0.6963], ["Zr", 0.7579, 0.6413, 0.486], ["Zr", 0.4291, 0.9535, 0.8547], ["O", 0.6894, 0.5757, 0.8788], ["Zr", 0.8979, 0.1549, 0.8198], ["O", 0.0346, 0.2732, 0.9232], ["O", 0.9642, 0.5295, 0.1492], ["Zr", 0.4449, 0.6298, 0.3974], ["Zr", 0.336, 0.3878, 0.0249], ["O", 0.9338, 0.0738, 0.9766], ["N", 0.3487, 0.8834, 0.6929], ["O", 0.6824, 0.3435, 0.2392], ["O", 0.5615, 0.8158, 0.816], ["Zr", 0.9628, 0.4095, 0.5321], ["Zr", 0.5652, 0.4684, 0.1903], ["O", 0.0818, 0.5272, 0.64], ["Zr", 0.4488, 0.8715, 0.1307], ["O", 0.6601, 0.1092, 0.4421], ["O", 0.7233, 0.5651, 0.14], ["Zr", 0.712, 0.9512, 0.0243], ["O", 0.4656, 0.4534, 0.3391], ["La", 0.5432, 0.1506, 0.2301], ["O", 0.3347, 0.704, 0.5468], ["Zr", 0.2343, 0.6757, 0.9376], ["La", 0.8657, 0.6531, 0.9987], ["O", 0.9242, 0.2819, 0.2242], ["La", 0.5775, 0.2098, 0.9193], ["Zr", 0.3154, 0.8921, 0.4985], ["Zr", 0.974, 0.6784, 0.7097], ["O", 0.1209, 0.758, 0.8272], ["O", 0.4319, 0.0187, 0.4462], ["O", 0.249, 0.9786, 0.898], ["O", 0.902, 0.0485, 0.3445], ["Zr", 0.5418, 0.656, 0.9283], ["O", 0.4333, 0.6175, 0.7746], ["N", 0.5274, 0.0034, 0.0106], ["Zr", 0.7779, 0.9043, 0.7132], ["O", 0.6421, 0.596, 0.347], ["N", 0.2774, 0.5974, 0.3411], ["O", 0.4863, 0.7142, 0.2348], ["O", 0.2808, 0.2245, 0.993], ["La", 0.9835, 0.8597, 0.4259], ["O", 0.2357, 0.4218, 0.1849], ["O", 0.7987, 0.3152, 0.5448], ["O", 0.6154, 0.7779, 0.0457], ["O", 0.5129, 0.3646, 0.645], ["O", 0.0839, 0.0843, 0.7759], ["O", 0.7426, 0.0172, 0.8553], ["O", 0.6304, 0.8956, 0.6115], ["Zr", 0.4947, 0.7552, 0.6562], ["O", 0.0152, 0.227, 0.4847], ["O", 0.6004, 0.9211, 0.2404], ["O", 0.6091, 0.6228, 0.5878], ["O", 0.8547, 0.5469, 0.6262], ["O", 0.735, 0.1015, 0.116]]}, "structure_after_r2scan": {"lattice_angstrom": [[11.006, 0.064, 0.214], [0.064, 11.109, 0.049], [0.214, 0.049, 11.35]], "sites_fractional": [["O", 0.9668, 0.5479, 0.8482], ["Zr", 0.2949, 0.3876, 0.3792], ["La", 0.2039, 0.0956, 0.3068], ["N", 0.0924, 0.0881, 0.1413], ["Zr", 0.6261, 0.929, 0.4235], ["Zr", 0.1359, 0.119, 0.9715], ["O", 0.0471, 0.6733, 0.3838], ["O", 0.8667, 0.4967, 0.4066], ["Zr", 0.3676, 0.4433, 0.7271], ["O", 0.1595, 0.6827, 0.0892], ["O", 0.3519, 0.2389, 0.2888], ["O", 0.453, 0.5491, 0.0396], ["O", 0.23, 0.3158, 0.7256], ["N", 0.864, 0.0454, 0.6404], ["Zr", 0.842, 0.151, 0.4944], ["Zr", 0.1806, 0.6195, 0.5042], ["O", 0.3632, 0.9958, 0.2056], ["O", 0.3313, 0.4843, 0.5411], ["O", 0.8526, 0.7723, 0.5977], ["La", 0.4784, 0.1686, 0.582], ["O", 0.4936, 0.3218, 0.0959], ["Zr", 0.8301, 0.4404, 0.2454], ["O", 0.1151, 0.4454, 0.4177], ["O", 0.8255, 0.8297, 0.1198], ["O", 0.4935, 0.8026, 0.4544], ["O", 0.193, 0.8896, 0.3797], ["O", 0.3851, 0.7864, 0.976], ["O", 0.458, 0.3751, 0.8659], ["O", 0.0988, 0.7788, 0.6066], ["Zr", 0.131, 0.5801, 0.2342], ["N", 0.2354, 0.4939, 0.8919], ["Zr", 0.9137, 0.1198, 0.1731], ["O", 0.186, 0.0175, 0.5774], ["Zr", 0.1386, 0.1929, 0.62], ["N", 0.7618, 0.8003, 0.3842], ["O", 0.4824, 0.104, 0.7771], ["O", 0.2771, 0.2404, 0.506], ["Zr", 0.1705, 0.9153, 0.7394], ["La", 0.6954, 0.4342, 0.7182], ["O", 0.8669, 0.7889, 0.8244], ["O", 0.7607, 0.2718, 0.8363], ["Zr", 0.6869, 0.7387, 0.2265], ["Zr", 0.0821, 0.4068, 0.8207], ["O", 0.991, 0.3025, 0.696], ["Zr", 0.7617, 0.6381, 0.4842], ["Zr", 0.4303, 0.9513, 0.8587], ["O", 0.6949, 0.575, 0.8744], ["Zr", 0.8941, 0.1481, 0.8206], ["O", 0.0269, 0.27, 0.922], ["O", 0.9623, 0.54, 0.1623], ["Zr", 0.4495, 0.6214, 0.4065], ["Zr", 0.3306, 0.3898, 0.0232], ["O", 0.9229, 0.0676, 0.9801], ["N", 0.3527, 0.89, 0.6917], ["O", 0.6742, 0.3473, 0.23], ["O", 0.5703, 0.8168, 0.8073], ["Zr", 0.9668, 0.4101, 0.5347], ["Zr", 0.5574, 0.4762, 0.1811], ["O", 0.0843, 0.5257, 0.6408], ["Zr", 0.4515, 0.866, 0.1316], ["O", 0.6637, 0.1113, 0.4401], ["O", 0.7213, 0.5653, 0.1318], ["Zr", 0.7215, 0.9535, 0.0248], ["O", 0.468, 0.4478, 0.337], ["La", 0.5323, 0.1514, 0.2329], ["O", 0.3353, 0.7061, 0.5523], ["Zr", 0.2411, 0.6748, 0.9346], ["La", 0.8725, 0.6534, 0.0001], ["O", 0.9178, 0.2858, 0.2294], ["La", 0.5751, 0.2093, 0.9248], ["Zr", 0.3185, 0.8951, 0.4957], ["Zr", 0.9697, 0.6775, 0.7107], ["O", 0.1227, 0.7538, 0.8295], ["O", 0.4352, 0.024, 0.439], ["O", 0.2454, 0.9746, 0.897], ["O", 0.9108, 0.0508, 0.3454], ["Zr", 0.5479, 0.6603, 0.9253], ["O", 0.4313, 0.6222, 0.7785], ["N", 0.5275, 0.0003, 0.0111], ["Zr", 0.7666, 0.9023, 0.7142], ["O", 0.6577, 0.5875, 0.3446], ["N", 0.2816, 0.6054, 0.344], ["O", 0.4979, 0.6969, 0.231], ["O", 0.2788, 0.2248, 0.9888], ["La", 0.9812, 0.8633, 0.4356], ["O", 0.2356, 0.4324, 0.1835], ["O", 0.7991, 0.3152, 0.5519], ["O", 0.6244, 0.7778, 0.0415], ["O", 0.5146, 0.3576, 0.6443], ["O", 0.0819, 0.0829, 0.7769], ["O", 0.7406, 0.0205, 0.854], ["O", 0.6242, 0.9016, 0.6046], ["Zr", 0.4933, 0.7565, 0.6534], ["O", 0.0217, 0.2257, 0.4852], ["O", 0.6, 0.9149, 0.2405], ["O", 0.6032, 0.6187, 0.5797], ["O", 0.8548, 0.5471, 0.6263], ["O", 0.7281, 0.1017, 0.122]]}, "run_times": ["r²SCAN and HSE06 on the channel's crystal in our DFT code (4 atoms): 11 s on 16 vCPUs (Intel Xeon).", "melt, quench and vibrations of the glass with PET-MAD, 6 runs (98 atoms): 2,996 to 3,980 s each on 4 vCPUs (AMD EPYC).", "r²SCAN relaxation of the glass in our DFT code, 6 runs (98 atoms): 224 to 874 s each on 16 vCPUs (Intel Xeon).", "levels of the glass in our DFT code, once with HSE06 and twice with dielectric-dependent PBE0, 6 runs (98 atoms): 295 to 595 s each on 16 vCPUs (Intel Xeon).", "melt and quench of the insulator on the channel with PET-MAD, 10 runs (275 atoms): 1,145 to 1,849 s each on 16 vCPUs (AMD EPYC).", "r²SCAN relaxation of the stack in our DFT code, 10 runs (365 atoms): 373 to 1,210 s each on 16 vCPUs (Intel Xeon)."]}